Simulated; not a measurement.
{"formula": "Rb2LaUSe4", "space_group": "P2/m", "property": "Bader charges", "method": {"name": "r²SCAN+rVV10, with Bader's analysis of the density", "program": "our DFT code", "known_error": "In our tests on over 100 crystals, our DFT code's and VASP's mean charges of an element differed by 0.01 e in the median, and by about 0.3 e at most, in perchlorates, where our DFT code's match a calculation with all the electrons."}, "notes": ["A Bader charge is not an oxidation state: in a salt it's usually smaller, and in an alloy it also counts how the atoms share the space.", "Our own script averages the atoms' charges, and gives any maximum of the density on a bond between two like atoms of a non-metal or metalloid to those atoms.", "The values leave out spin–orbit coupling.", "The remaining notes are on the crystal's structure and ground state.", "A partly filled 5f shell has several states in r²SCAN, and a calculation can end in one that is up to 0.1 eV per atom above the lowest, with another gap and another ranking of the magnetic orders.", "The ground state's moments on uranium are the spins alone, without the orbital moments that spin–orbit coupling brings. The real moments on uranium, and their order, may be quite different, or they may vanish.", "r²SCAN puts the filled 5f levels of uranium too high and the empty ones too low, so the real gap may be much wider than r²SCAN's.", "The ground state's two gaps alone don't show whether spin–orbit coupling has inverted the bands.", "With spin–orbit coupling a gap in r²SCAN+rVV10 is usually too narrow, unless the bands are inverted, so it needn't be nearer the real one than the gap without.", "r²SCAN+rVV10 can choose the wrong magnetic order, or give one to a crystal that really has none."], "values": {"mean_charges_e": {"Rb": 0.79, "La": 1.84, "U": 1.86, "Se": -1.32}, "mean_basin_volumes_Å3": {"Rb": 28.9, "La": 22.4, "U": 23.3, "Se": 39.9}}, "structure": {"cell": {"a": 7.608, "b": 4.389, "c": 8.283, "beta": 107.78}, "sites": [["Rb", "1a", 0, 0, 0], ["Rb", "1e", 0.5, 0.5, 0], ["La", "1f", 0, 0.5, 0.5], ["U", "1g", 0.5, 0, 0.5], ["Se", "2m", 0.2398, 0, 0.7042], ["Se", "2n", 0.2699, 0.5, 0.2972]], "relaxed_in": "r²SCAN+rVV10", "starting_structure": "a calculated one from the Alexandria database"}, "ground_state": {"method": "r²SCAN+rVV10", "program": "our DFT code", "energy_above_hull_meV_per_atom": 1, "magnetic_order": "antiferromagnetic"}, "run_times": {"this_property": ["Our DFT code, r²SCAN+rVV10 single point with Bader charges (16 atoms, 80 k-points, spin-polarised): 17 min on 16 vCPUs (Intel Xeon)."]}}